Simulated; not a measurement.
{"formula": "CsRe3O6F10", "space_group": "P-1", "property": "spin–orbit splittings at the band edges", "method": {"name": "r²SCAN with spin–orbit coupling", "program": "dft", "known_error": "In our tests on 11 semiconductors with no atom heavier than tellurium, r²SCAN's split-off energies were typically 5% under the measured ones (in Carrier and Wei, arXiv:cond-mat/0403409), while its gaps are usually too narrow, and its spin splittings have had only one test against measurement (Sakano et al., arXiv:1205.3005)."}, "notes": ["The bands, and so the gap, were made self-consistent with spin–orbit coupling, with no atom moved.", "The crystal has an inversion, which with time reversal keeps every level twofold, so no band's spins are split.", "Coordinates of k are in the reciprocal axes of the conventional cell.", "The remaining notes are on the crystal's structure and ground state.", "The gap of a halide in r²SCAN is typically 25 to 35% too narrow, by our tests.", "With spin–orbit coupling a gap in r²SCAN is usually too narrow, so it needn't be nearer the real one than the gap without."], "caution": "The crystal's structure or ground state is in some doubt; see the notes after the results.", "structure": {"cell": {"a": 7.232, "b": 9.897, "c": 10.389, "alpha": 114.91, "beta": 90.87, "gamma": 93.16}, "sites": [["Cs", "2i", 0.1884, 0.2106, 0.1201], ["Re", "2i", 0.2389, 0.4777, 0.6703], ["Re", "2i", 0.2605, 0.7216, 0.1175], ["Re", "2i", 0.2821, 0.8699, 0.6384], ["O", "2i", 0.2256, 0.4113, 0.4924], ["O", "2i", 0.2665, 0.8322, 0.2919], ["O", "2i", 0.2955, 0.3294, 0.697], ["O", "2i", 0.3132, 0.5544, 0.1108], ["O", "2i", 0.3549, 0.0186, 0.6111], ["O", "2i", 0.3843, 0.7276, 0.5108], ["F", "2i", 0.006, 0.6736, 0.0907], ["F", "2i", 0.0131, 0.5347, 0.3023], ["F", "2i", 0.0517, 0.8301, 0.5448], ["F", "2i", 0.1357, 0.9668, 0.8023], ["F", "2i", 0.1693, 0.6865, 0.6914], ["F", "2i", 0.1957, 0.8701, 0.0525], ["F", "2i", 0.2389, 0.6017, 0.8871], ["F", "2i", 0.4581, 0.8912, 0.7804], ["F", "2i", 0.4739, 0.5723, 0.6994], ["F", "2i", 0.5023, 0.2285, 0.9227]], "relaxed_in": "r²SCAN", "starting_structure": "a calculated one from the Materials Project"}, "values": {"r²SCAN_gap_without_the_coupling_eV": 3.73, "r²SCAN_gap_with_the_coupling_eV": 3.62, "valence_top_at": "zone-boundary point k = (0, 0.5, −0.5)", "conduction_bottom_at": "zone-boundary point k = (0.5, −0.5, 0)", "valence_spin_splitting_meV": 0, "valence_spin_splitting_coefficient_α_eV_Å": 0, "conduction_spin_splitting_meV": 0, "conduction_spin_splitting_coefficient_α_eV_Å": 0}, "ground_state": {"method": "r²SCAN", "program": "dft", "energy_above_hull_meV_per_atom": 0, "magnetic_order": "none"}, "notes_on_the_results": {"notes": ["Without the coupling, neither edge is a threefold level that lies clear of the other bands, so no split-off energy is given.", "The remaining notes are on the crystal's structure and ground state.", "The ground state's band edges weren't searched for again with spin–orbit coupling, so its gap with that may be too wide."]}, "run_times": {"this_property": ["r²SCAN+SOC single point with band energies (40 atoms, 24 k-points, with a search for the band edges over many further k-points): 47 s on 16 vCPUs (Intel Xeon)."]}}